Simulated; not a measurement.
{"formula": "CaSc3Se4", "space_group": "Cmmm", "property": "plasma frequency and Fermi velocity", "method": {"name": "r²SCAN", "program": "The DFT code and BoltzTraP2 26.3.1", "known_error": "In our tests on 28 metals, its plasma frequencies missed the measured ones by 13% in the median and were mostly too high, most of all in the magnets Fe and FeSn, at 1.7 and 2.6 times the measured."}, "notes": ["BoltzTraP2 interpolated the bands from 3630 irreducible k-points. The sums over the Fermi surface are at 300 K, without spin–orbit coupling. The plasma frequency is Drude's, unscreened. All electrons are taken to have one mean free path λ, which isn't calculated. Correlations that make electrons heavier are left out."], "values": {"plasma_frequency_eV": 4.27, "rms_fermi_velocity_1e5_m_per_s": 5.18, "resistivity_times_mean_free_path_1e-16_ohm_m2": 14.9, "lowest_plasma_frequency_eV": 4.13, "highest_plasma_frequency_eV": 4.46, "resistivity_times_mean_free_path_along_best_axis_1e-16_ohm_m2": 14.0, "resistivity_times_mean_free_path_along_worst_axis_1e-16_ohm_m2": 15.7}, "structure": {"cell": {"a": 7.892, "b": 11.125, "c": 3.922}, "sites": [["Ca", "2a", 0, 0, 0], ["Sc", "2b", 0.5, 0, 0], ["Sc", "4f", 0.25, 0.25, 0.5], ["Se", "4h", 0.2608, 0, 0.5], ["Se", "4i", 0, 0.2552, 0]], "relaxed_in": "r²SCAN", "starting_structure": "a calculated one from the Alexandria database"}, "ground_state": {"method": "r²SCAN", "program": "dft", "energy_above_hull_meV_per_atom": 60, "magnetic_order": "none"}, "notes_on_the_results": {"notes": ["The plasma frequency is 4.46 eV along c, 4.21 along b and 4.13 along a, with a root mean square of 4.27. On their own k-mesh, these sums have 0.56 states per eV and atom at the Fermi level.", "The resistivity times λ is 14.0 × 10⁻¹⁶ Ω m² along c, 15.3 along b and 15.7 along a, with a harmonic mean of 14.9."]}, "run_times": {"this_property": ["r²SCAN single point with band energies (8 atoms, 250 k-points, bands at 80 k-points): 20 s on 4 vCPUs (AMD EPYC).", "r²SCAN single point with band energies, 9 runs (8 atoms, 250 k-points): from 10 s (bands at 198 k-points) to 34 s (bands at 1,815 k-points) on 16 vCPUs (AMD EPYC), summing to 2.6 min.", "BoltzTraP2, band interpolation and Boltzmann transport, 4 runs (8 atoms, 5 bands): from 4 s (80 irreducible k-points) to 14 s (1,343 irreducible k-points) on 4 vCPUs (AMD EPYC), summing to 30 s.", "BoltzTraP2, band interpolation and Boltzmann transport (8 atoms, 5 bands, 3,630 irreducible k-points): 39 s on 32 vCPUs (AMD EPYC).", "Together these used 67 vCPU-minutes."]}}